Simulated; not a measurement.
{"material": "LuOs3B2", "space_group": "P6/mmm (191)", "method": "Plane-wave PAW DFT in our DFT code, on a perfect, fully ordered crystal, which may really be disordered, or stable only at another pressure or temperature. The main method, r²SCAN, relaxed it at 0 K within its space group, and searched its primitive cell for a lower electronic or magnetic state. Its Fermi surface is in r²SCAN, PBEsol, LAK (the meta-GGA of Lebeda, Aschebrock and Kümmel), HSE06 and r²SCAN with spin–orbit coupling, all from that structure and any moments, with no further search. Spin–orbit coupling is left out unless it's named. The interpolated bands were cut into sheets at a row of energies, for a thermal mean at 295 K, and Chambers's formula was summed over the electrons' semiclassical orbits on them, without magnetic breakdown. Except in any section on phonons, the scattering isn't calculated. Every state is assumed to have either the same mean free path λ or the same relaxation time, whose size then cancels from the weak-field Hall coefficient. In r²SCAN, PBEsol, LAK, HSE06 and r²SCAN with spin–orbit coupling the sheets are the program's coarser ones, since the run with the usual ones failed. The Hall tensors for assumed scattering in r²SCAN, PBEsol, LAK, HSE06 and r²SCAN with spin–orbit coupling, at 295 K, and any bands' parts of them, come instead from further runs, in which our own code summed the weak-field limit of Chambers's formula over the sheets' triangles, with no orbits. Those sheets were cut at the usual accuracy. In r²SCAN that sum took a denser row of energies, since its terms change sharply with energy.", "definitions": "The Hall tensor R is that of E = (R B) × J, and is negative for electrons. Its mean is a third of its trace. The Hall density is 1/|eR|, from that mean, and counts the carriers only for a single round pocket. ρλ is the resistivity times an equal path, and its mean is that of the mean conductivity. The Hall mobility is the size of the mean R over the mean resistivity, so in an anisotropic metal it mixes directions. It's left out where the anisotropy is extreme, or puts it above the mobility for every choice of axes. The ballistic conductance is per area of the named plane. x lies along a, y in the plane of a and b, and z at right angles to both.", "tests": "Our tests, as shares of a Hall tensor's largest component (or of 0.5e-10 m³/C, if that is more), for assumed scattering: in the main method, finer meshes and sheets moved about 4,000 metals' tensors at 0 K by a median 0.3%, about one in 100 by over 10%, and the worst by 56%. Our own sum over the triangles stands in for the orbits where the usual sheets failed, where ρλ differs over tenfold between directions, or where the tensors at 0 and 295 K lie very far apart. In PBEsol, VASP with BoltzTraP2 repeated 131 cells of up to 8 atoms within a median 2.5% for equal paths and 5% for equal times, though a tenth were over about 20% off, and the worst 73%. The finer settings moved the mean transverse magnetoresistance at 100 T nm by a median 0.3% of itself and up to 20%, where it's over 0.001%. HSE06's k-mesh is twice as coarse as the others', and neither it nor the phonons' meshes were tested.", "lab_check": "Our Hall coefficients missed their lab check, which was fixed beforehand for equal paths. In 15 nonmagnetic compounds at room temperature, two of them silicides and none an aluminide, the main method's differed from the measured ones by a median 59%, with one sign wrong, and 5 of 14 elements' signs were wrong too. For equal times the compounds' differed by 57%, with no sign wrong. With the phonons' own scattering they differed by 39%, with no sign wrong, in the 14 that gave a value. Most of the measurements are of films or were read off figures, and three doubtful ones were left out. Other studies of three of our worst misses, which we looked for only afterwards, differ from those used by up to tenfold and lie nearer to ours, so these figures may overstate our errors up to twofold.", "series": ["Crystals in P6/mmm with 2 B, 1 Lu and 3 X in the primitive cell: Hall coefficients"], "doubts": ["Some of these results are doubtful; see the notes after them."], "with_the_phonons'_scattering": "Its phonons weren't calculated, so its stability is unchecked too.", "Hall_coefficient_at_295_K_for_assumed_scattering_1e-10_m3_C": {"r²SCAN": {"equal_mean_free_paths": {"field along a": 0.007, "field along c": 0.394, "mean": 0.136}, "equal_relaxation_times": {"field along a": 1.75, "field along c": 2.47, "mean": 1.99}}, "PBEsol": {"equal_mean_free_paths": {"field along a": 0.282, "field along c": 0.434, "mean": 0.332}, "equal_relaxation_times": {"field along a": 1.91, "field along c": 3.18, "mean": 2.34}}, "LAK": {"equal_mean_free_paths": {"field along a": 0.137, "field along c": 1.89, "mean": 0.72}, "equal_relaxation_times": {"field along a": 1.77, "field along c": 2.57, "mean": 2.04}}, "HSE06": {"equal_mean_free_paths": {"field along a": -0.571, "field along c": 0.595, "mean": -0.182}, "equal_relaxation_times": {"field along a": 1.38, "field along c": 2.19, "mean": 1.65}}, "r²SCAN with spin–orbit coupling": {"equal_mean_free_paths": {"field along a": 0.847, "field along c": 1.03, "mean": 0.907}, "equal_relaxation_times": {"field along a": 1.9, "field along c": -0.972, "mean": 0.941}}}, "its_mean_for_equal_paths": {"sign": "The methods disagree on its sign.", "range_across_methods_1e-10_m3_C": 1.09, "as_percent_of_their_mean_size": 240.0, "equal_times_give_the_opposite_sign_in": ["HSE06"]}, "from_that_mean": {"r²SCAN": {"sign": "as of holes", "Hall_density_1e22_per_cm3": 45.9, "Hall_density_per_atom": 6.01, "Hall_mobility_for_each_nm_of_path_cm2_V_s": 0.111}, "PBEsol": {"sign": "as of holes", "Hall_density_1e22_per_cm3": 18.8, "Hall_density_per_atom": 2.46, "Hall_mobility_for_each_nm_of_path_cm2_V_s": 0.269}, "LAK": {"sign": "as of holes", "Hall_density_1e22_per_cm3": 8.67, "Hall_density_per_atom": 1.14, "Hall_mobility_for_each_nm_of_path_cm2_V_s": 0.57}, "r²SCAN with spin–orbit coupling": {"sign": "as of holes", "Hall_density_1e22_per_cm3": 6.88, "Hall_density_per_atom": 0.901, "Hall_mobility_for_each_nm_of_path_cm2_V_s": 0.604}}, "by_band_in_r²SCAN_for_equal_paths": {"about": "The bands near the Fermi level, upwards in energy, but for those with next to no part. Two that a screw axis sticks together on a face of the zone count as one.", "bands": [{"percent_of_the_conductivity": 27.2, "part_of_the_mean_Hall_coefficient_1e-10_m3_C": 2.21}, {"percent_of_the_conductivity": 54.5, "part_of_the_mean_Hall_coefficient_1e-10_m3_C": 0.969}, {"percent_of_the_conductivity": 18.4, "part_of_the_mean_Hall_coefficient_1e-10_m3_C": -3.05}]}, "magnetoresistance": {"about": "The rise of the resistivity in a field, in % and to no finer than 0.001, for equal paths. It depends only on the field times the path. A mean is over fields and currents along x, y and z. These values have no lab check.", "transverse_mean": {"r²SCAN": {"100 T nm": 2.4, "1000 T nm": 46.0}, "PBEsol": {"100 T nm": 2.2, "1000 T nm": 44.0}, "LAK": {"100 T nm": 2.6, "1000 T nm": 48.0}, "HSE06": {"100 T nm": 2.2, "1000 T nm": 46.0}, "r²SCAN with spin–orbit coupling": {"100 T nm": 1.8, "1000 T nm": 42.0}}, "longitudinal_mean": {"r²SCAN": {"100 T nm": 1.2, "1000 T nm": 18.0}, "PBEsol": {"100 T nm": 1.2, "1000 T nm": 18.0}, "LAK": {"100 T nm": 1.4, "1000 T nm": 19.0}, "HSE06": {"100 T nm": 1.1, "1000 T nm": 20.0}, "r²SCAN with spin–orbit coupling": {"100 T nm": 0.49, "1000 T nm": 13.0}}, "in_r²SCAN_at_100_T_nm": {"field along x": {"current along x": 1.4, "current along y": 2.4, "current along z": 2.5}, "field along y": {"current along x": 2.4, "current along y": 1.4, "current along z": 2.4}, "field along z": {"current along x": 2.2, "current along y": 2.2, "current along z": 1.0}}}, "Fermi_surface": {"r²SCAN": {"rho_lambda_1e-16_ohm_m2": {"along a": 14.3, "along c": 9.59, "mean": 12.3}, "mean_speed_1e5_m_s": 5.15, "ballistic_conductance_1e15_S_m2": {"(0001)": 0.708, "(10-10)": 0.54, "(11-20)": 0.54, "(10-11)": 0.669}}, "PBEsol": {"rho_lambda_1e-16_ohm_m2": {"along a": 14.5, "along c": 9.53, "mean": 12.4}, "mean_speed_1e5_m_s": 5.08, "ballistic_conductance_1e15_S_m2": {"(0001)": 0.706, "(10-10)": 0.534, "(11-20)": 0.53, "(10-11)": 0.669}}, "LAK": {"rho_lambda_1e-16_ohm_m2": {"along a": 14.7, "along c": 9.85, "mean": 12.6}, "mean_speed_1e5_m_s": 4.99, "ballistic_conductance_1e15_S_m2": {"(0001)": 0.696, "(10-10)": 0.528, "(11-20)": 0.532, "(10-11)": 0.651}}, "HSE06": {"rho_lambda_1e-16_ohm_m2": {"along a": 13.8, "along c": 9.33, "mean": 11.9}, "mean_speed_1e5_m_s": 5.55, "ballistic_conductance_1e15_S_m2": {"(0001)": 0.741, "(10-10)": 0.562, "(11-20)": 0.573, "(10-11)": 0.69}}, "r²SCAN with spin–orbit coupling": {"rho_lambda_1e-16_ohm_m2": {"along a": 16.3, "along c": 12.9, "mean": 15.0}, "mean_speed_1e5_m_s": 4.08, "ballistic_conductance_1e15_S_m2": {"(0001)": 0.549, "(10-10)": 0.466, "(11-20)": 0.464, "(10-11)": 0.525}}}, "at_0_K": {"Hall_coefficient_1e-10_m3_C": {"r²SCAN": {"equal_mean_free_paths": {"field along a": -0.768, "field along c": -1.83, "mean": -1.12}, "equal_relaxation_times": {"field along a": 1.55, "field along c": 2.13, "mean": 1.74}}}, "largest_change_of_a_component_with_finer_meshes_and_sheets_in_r²SCAN": {"equal_mean_free_paths": {"1e-10_m3_C": 0.004, "percent_of_the_largest_component": 0.2}, "equal_relaxation_times": {"1e-10_m3_C": 0.006, "percent_of_the_largest_component": 0.3}}}, "copper_calculated_likewise": {"Hall_coefficient_at_295_K_1e-10_m3_C": {"with_the_phonons'_scattering": {"r²SCAN": -0.399, "PBEsol": -0.389, "RPBE": -0.477}, "equal_mean_free_paths": {"r²SCAN": -0.357, "PBEsol": -0.358, "LAK": -0.35, "HSE06": -0.375}, "equal_relaxation_times": {"r²SCAN": -0.452, "PBEsol": -0.453, "LAK": -0.444, "HSE06": -0.472}}, "transverse_magnetoresistance_at_100_T_nm_percent": {"r²SCAN": 0.027, "PBEsol": 0.027, "LAK": 0.027, "HSE06": 0.028}}, "structure_in_r²SCAN": {"conventional_cell": {"lengths_A": [5.4899, 5.4899, 3.0121], "angles_deg": [90.0, 90.0, 120.0]}, "primitive_vectors_A": [[5.4899, 0.0, 0.0], [-2.745, 4.7544, 0.0], [0.0, 0.0, 3.0121]], "fractional_sites": [["Lu", 0.0, 0.0, 0.0], ["Os", 0.5, 0.0, 0.5], ["Os", 0.0, 0.5, 0.5], ["Os", 0.5, 0.5, 0.5], ["B", 0.3333, 0.6667, 0.0], ["B", 0.6667, 0.3333, 0.0]]}, "notes_on_the_results": {"doubts": ["In HSE06 the program warned of a possible lower state, with a gap or unpaired spins, though true metals can get that warning too. None was searched for.", "In r²SCAN its bands' parts of the mean Hall coefficient for equal paths nearly cancel, so unequal scattering could change even its sign.", "In PBEsol and HSE06 the Hall tensor's terms change sharply with energy, which our row of energies may not resolve, so at 295 K it may be 10% off or more."]}, "run_times": ["r²SCAN relaxation of the crystal, with a search for lower electronic states, in our DFT code (6 atoms): 96 s on 32 vCPUs (AMD EPYC 9755).", "r²SCAN Fermi sheets at 295 K, with their orbits in a magnetic field, in our DFT code, in which at least one calculation stopped for want of memory: 102 s on 16 vCPUs (Intel Xeon).", "r²SCAN Fermi sheets at 295 K, with their orbits in a magnetic field, in our DFT code (6 atoms): 46 s on 16 vCPUs (Intel Xeon).", "r²SCAN Fermi sheets at 0 K, with their orbits in a magnetic field, in our DFT code, 2 runs (6 atoms): 18 to 47 s each on 16 vCPUs (AMD EPYC).", "PBEsol Fermi sheets at 295 K, with their orbits in a magnetic field, in our DFT code, in which at least one calculation stopped for want of memory: 106 s on 16 vCPUs (Intel Xeon).", "PBEsol Fermi sheets at 295 K, with their orbits in a magnetic field, in our DFT code (6 atoms): 38 s on 16 vCPUs (AMD EPYC 9755).", "LAK Fermi sheets at 295 K, with their orbits in a magnetic field, in our DFT code, in which at least one calculation stopped for want of memory: 146 s on 16 vCPUs (Intel Xeon).", "LAK Fermi sheets at 295 K, with their orbits in a magnetic field, in our DFT code (6 atoms): 75 s on 16 vCPUs (Intel Xeon).", "HSE06 Fermi sheets at 295 K, with their orbits in a magnetic field, in our DFT code, in which at least one calculation stopped for want of memory: 78 s on 16 vCPUs (AMD EPYC 9755).", "HSE06 Fermi sheets at 295 K, with their orbits in a magnetic field, in our DFT code (6 atoms): 45 s on 16 vCPUs (Intel Xeon).", "r²SCAN with spin–orbit coupling Fermi sheets at 295 K, with their orbits in a magnetic field, in our DFT code, in which at least one calculation stopped for want of memory: 59 s on 16 vCPUs (AMD EPYC).", "r²SCAN with spin–orbit coupling Fermi sheets at 295 K, with their orbits in a magnetic field, in our DFT code (6 atoms): 29 s on 16 vCPUs (AMD EPYC).", "r²SCAN Fermi sheets at 295 K, for the sum over their triangles, in our DFT code, 2 runs (6 atoms): 477 to 591 s each on 16 vCPUs (Intel Xeon).", "PBEsol Fermi sheets at 295 K, for the sum over their triangles, in our DFT code (6 atoms): 172 s on 16 vCPUs (AMD EPYC).", "LAK Fermi sheets at 295 K, for the sum over their triangles, in our DFT code (6 atoms): 720 s on 16 vCPUs (Intel Xeon).", "HSE06 Fermi sheets at 295 K, for the sum over their triangles, in our DFT code (6 atoms): 244 s on 16 vCPUs (AMD EPYC).", "r²SCAN with spin–orbit coupling Fermi sheets at 295 K, for the sum over their triangles, in our DFT code (6 atoms): 637 s on 16 vCPUs (Intel Xeon)."]}